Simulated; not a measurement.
{"material": "amorphous Ho₀.₇Hf₀.₃O₁.₆₅ on 4H-SiC", "family": "amorphous insulators on GaN and silicon carbide", "design": {"channel": "4H-SiC", "host": "Ho", "guest": "Hf", "share": 0.3, "nitrogen": 0}, "what": "one periodic stack of amorphous Ho₀.₇Hf₀.₃O₁.₆₅ and 4H-SiC(0001), with two interfaces", "formula": "Hf10Ho24C120H24O68Si120", "method": "Quenched from the melt with the learned potential PET-MAD, and partly relaxed in r²SCAN (our DFT code) with the channel's inner planes held. The barriers use this stack's line-up, HSE06 edges for the channel, and dielectric-dependent PBE0 edges for the vibrating glass. The channel is two mirrored halves, whose backs are capped with hydrogen and face each other across a gap.", "check_against_measurements": {"summary": "Barriers for holes were compared with 18 photoemission values from three groups, mostly of simple oxides on GaN. A change of insulator within one group's values was 0.63 eV off, against 1.03 eV for predicting no change, but among the metal oxides alone it was hardly better than predicting no change. Barriers for electrons failed the same check (1.6 eV off, no better than no change), and oxynitrides, the interface's own dipole and the other properties are unchecked.", "properties": {"barrier for holes": {"bar": "missed, with an error in a change of 0.63 eV, where 0.5 was allowed and predicting no change gives 1.03", "least_change_taken_as_resolved": "0.65 eV"}}, "failed": {"barrier for electrons": "an error in a change of 1.63 eV, against a bar of 0.50 and 1.60 for predicting no change"}}, "known_limit": "Against 12 measured cases on GaN and SiC, ten of this method's conduction edges were within about 0.8 eV, as often high as low. MgO's was about 3 eV too low, and that of an oxide of Al and Ti 1.5 eV too high. So a change in the barrier for electrons between insulators was no better than predicting none. Where our DFT code holds a lanthanide's 4f shell in the core, it uses pslibrary's PAW files with an added f projector. That projector was set by agreement with VASP, so a repeat in VASP isn't wholly independent.", "caveats": ["The learned potential treated Ho as Y. DFT has Ho with its 4f shell in the core, so the edges leave out any 4f levels.", "By our own rule, a cell is partly crystallised if its cations' strongest Bragg peak is over half a perfect crystal's. Glassy ones have 0.15 to 0.4 of it, and some lie between.", "The hybrid's gaps of these glasses can miss those of real films by about 2 eV either way. Silica's is 9.9 eV against a measured 8.9 (Afanas'ev and Stesmans, 2000), and MgO's barriers on GaN are 2.3 eV for holes and 0.1 for electrons, against a measured 1.2 and 2.8 (Supardan and colleagues, 2019)."], "quench_ps": 13.8, "partly_crystallised": false, "strongest_bragg_peak_of_the_cations": 0.275, "barriers_ev": {"electrons": -0.142, "holes": 2.814}, "r2scan_gap_at_one_k_point_ev": 2.321, "largest_force_left_ev_angstrom": 0.099, "structure_from_learned_potential": {"lattice_angstrom": [[9.228, 5.328, 0.0], [-9.228, 5.328, 0.0], [0.0, 0.0, 44.687]], "sites_fractional": [["Si", 0.0006, 0.4991, 0.6125], ["Si", 0.1621, 0.8325, 0.6125], ["Si", 0.9874, 0.9839, 0.6124], ["Si", 0.1687, 0.3383, 0.6142], ["Si", 0.3295, 0.6716, 0.6134], ["Si", 0.3238, 0.1651, 0.615], ["Si", 0.5026, 0.5034, 0.6152], ["Si", 0.665, 0.8345, 0.6129], ["Si", 0.4989, 0.0012, 0.615], ["Si", 0.6582, 0.3283, 0.6124], ["Si", 0.8309, 0.6583, 0.6139], ["Si", 0.8376, 0.1658, 0.6143], ["C", 0.1637, 0.6661, 0.5984], ["C", 0.3325, 0.0021, 0.6002], ["C", 0.1577, 0.1626, 0.6007], ["C", 0.3352, 0.504, 0.6003], ["C", 0.4978, 0.8352, 0.5997], ["C", 0.4931, 0.3318, 0.6], ["C", 0.6678, 0.6669, 0.5999], ["C", 0.8302, 0.9984, 0.5984], ["C", 0.667, 0.1651, 0.6002], ["C", 0.8297, 0.4937, 0.5992], ["C", 0.9941, 0.8247, 0.598], ["C", 0.0012, 0.3336, 0.5995], ["Si", 0.1661, 0.6664, 0.5566], ["Si", 0.3337, 0.0009, 0.5575], ["Si", 0.165, 0.166, 0.5576], ["Si", 0.3339, 0.5008, 0.5575], ["Si", 0.4995, 0.8339, 0.5572], ["Si", 0.4983, 0.333, 0.5574], ["Si", 0.667, 0.6667, 0.5574], ["Si", 0.8328, 0.9999, 0.5567], ["Si", 0.6667, 0.166, 0.5574], ["Si", 0.8328, 0.4991, 0.5569], ["Si", 0.9985, 0.8315, 0.5565], ["Si", 0.0002, 0.3331, 0.5571], ["C", 0.1667, 0.5, 0.5429], ["C", 0.3333, 0.8333, 0.5429], ["C", 0.1667, 1.0, 0.5429], ["C", 0.3333, 0.3333, 0.5429], ["C", 0.5, 0.6667, 0.5429], ["C", 0.5, 0.1667, 0.5429], ["C", 0.6667, 0.5, 0.5429], ["C", 0.8333, 0.8333, 0.5429], ["C", 0.6667, 1.0, 0.5429], ["C", 0.8333, 0.3333, 0.5429], ["C", 0.0, 0.6667, 0.5429], ["C", 0.0, 0.1667, 0.5429], ["Si", 0.1667, 0.5, 0.5006], ["Si", 0.3333, 0.8333, 0.5006], ["Si", 0.1667, 1.0, 0.5006], ["Si", 0.3333, 0.3333, 0.5006], ["Si", 0.5, 0.6667, 0.5006], ["Si", 0.5, 0.1667, 0.5006], ["Si", 0.6667, 0.5, 0.5006], ["Si", 0.8333, 0.8333, 0.5006], ["Si", 0.6667, 1.0, 0.5006], ["Si", 0.8333, 0.3333, 0.5006], ["Si", 0.0, 0.6667, 0.5006], ["Si", 0.0, 0.1667, 0.5006], ["C", 0.1667, 0.6667, 0.4864], ["C", 0.3333, 0.0, 0.4864], ["C", 0.1667, 0.1667, 0.4864], ["C", 0.3333, 0.5, 0.4864], ["C", 0.5, 0.8333, 0.4864], ["C", 0.5, 0.3333, 0.4864], ["C", 0.6667, 0.6667, 0.4864], ["C", 0.8333, 0.0, 0.4864], ["C", 0.6667, 0.1667, 0.4864], ["C", 0.8333, 0.5, 0.4864], ["C", 0.0, 0.8333, 0.4864], ["C", 0.0, 0.3333, 0.4864], ["Si", 0.1667, 0.6667, 0.4442], ["Si", 0.3333, 0.0, 0.4442], ["Si", 0.1667, 0.1667, 0.4442], ["Si", 0.3333, 0.5, 0.4442], ["Si", 0.5, 0.8333, 0.4442], ["Si", 0.5, 0.3333, 0.4442], ["Si", 0.6667, 0.6667, 0.4442], ["Si", 0.8333, 0.0, 0.4442], ["Si", 0.6667, 0.1667, 0.4442], ["Si", 0.8333, 0.5, 0.4442], ["Si", 0.0, 0.8333, 0.4442], ["Si", 0.0, 0.3333, 0.4442], ["C", 1.0, 0.5, 0.4302], ["C", 0.1667, 0.8333, 0.4302], ["C", 0.0, 0.0, 0.4302], ["C", 0.1667, 0.3333, 0.4302], ["C", 0.3333, 0.6667, 0.4302], ["C", 0.3333, 0.1667, 0.4302], ["C", 0.5, 0.5, 0.4302], ["C", 0.6667, 0.8333, 0.4302], ["C", 0.5, 1.0, 0.4302], ["C", 0.6667, 0.3333, 0.4302], ["C", 0.8333, 0.6667, 0.4302], ["C", 0.8333, 0.1667, 0.4302], ["Si", 1.0, 0.5, 0.3879], ["Si", 0.1667, 0.8333, 0.3879], ["Si", 0.0, 0.0, 0.3879], ["Si", 0.1667, 0.3333, 0.3879], ["Si", 0.3333, 0.6667, 0.3879], ["Si", 0.3333, 0.1667, 0.3879], ["Si", 0.5, 0.5, 0.3879], ["Si", 0.6667, 0.8333, 0.3879], ["Si", 0.5, 1.0, 0.3879], ["Si", 0.6667, 0.3333, 0.3879], ["Si", 0.8333, 0.6667, 0.3879], ["Si", 0.8333, 0.1667, 0.3879], ["C", 0.1667, 0.6667, 0.3738], ["C", 0.3333, 0.0, 0.3738], ["C", 0.1667, 0.1667, 0.3738], ["C", 0.3333, 0.5, 0.3738], ["C", 0.5, 0.8333, 0.3738], ["C", 0.5, 0.3333, 0.3738], ["C", 0.6667, 0.6667, 0.3738], ["C", 0.8333, 0.0, 0.3738], ["C", 0.6667, 0.1667, 0.3738], ["C", 0.8333, 0.5, 0.3738], ["C", 0.0, 0.8333, 0.3738], ["C", 0.0, 0.3333, 0.3738], ["H", 0.1667, 0.6667, 0.3498], ["H", 0.3333, 0.0, 0.3498], ["H", 0.1667, 0.1667, 0.3498], ["H", 0.3333, 0.5, 0.3498], ["H", 0.5, 0.8333, 0.3498], ["H", 0.5, 0.3333, 0.3498], ["H", 0.6667, 0.6667, 0.3498], ["H", 0.8333, 0.0, 0.3498], ["H", 0.6667, 0.1667, 0.3498], ["H", 0.8333, 0.5, 0.3498], ["H", 0.0, 0.8333, 0.3498], ["H", 0.0, 0.3333, 0.3498], ["Si", 0.0036, 0.5099, 0.0015], ["Si", 0.1698, 0.8377, 0.0004], ["Si", 0.9995, 0.996, 0.9998], ["Si", 0.1697, 0.3391, 0.0003], ["Si", 0.3353, 0.6716, 0.9991], ["Si", 0.3354, 0.1688, 0.9989], ["Si", 0.4984, 0.5052, 0.9995], ["Si", 0.6675, 0.8359, 0.9989], ["Si", 0.5054, 0.0039, 0.9995], ["Si", 0.6708, 0.3374, 0.999], ["Si", 0.8287, 0.6659, 0.0009], ["Si", 0.8377, 0.1716, 0.0004], ["C", 0.1705, 0.6723, 0.0145], ["C", 0.3373, 0.0045, 0.0135], ["C", 0.1679, 0.1682, 0.0131], ["C", 0.3342, 0.5043, 0.0143], ["C", 0.5017, 0.8366, 0.0138], ["C", 0.5019, 0.3368, 0.0126], ["C", 0.6642, 0.6689, 0.0142], ["C", 0.8355, 0.0031, 0.0135], ["C", 0.6704, 0.1711, 0.0137], ["C", 0.8331, 0.5012, 0.0147], ["C", 0.0001, 0.8319, 0.0145], ["C", 0.0025, 0.3391, 0.0139], ["Si", 0.1676, 0.6679, 0.0565], ["Si", 0.334, 0.0008, 0.056], ["Si", 0.1671, 0.1668, 0.0558], ["Si", 0.3338, 0.501, 0.0563], ["Si", 0.5002, 0.8337, 0.0559], ["Si", 0.5003, 0.3339, 0.0557], ["Si", 0.6657, 0.6671, 0.0562], ["Si", 0.8335, 0.0003, 0.056], ["Si", 0.6672, 0.1674, 0.0561], ["Si", 0.8329, 0.4998, 0.0566], ["Si", 0.0, 0.833, 0.0564], ["Si", 0.0004, 0.3342, 0.0564], ["C", 0.1667, 0.5, 0.0703], ["C", 0.3333, 0.8333, 0.0703], ["C", 0.1667, 1.0, 0.0703], ["C", 0.3333, 0.3333, 0.0703], ["C", 0.5, 0.6667, 0.0703], ["C", 0.5, 0.1667, 0.0703], ["C", 0.6667, 0.5, 0.0703], ["C", 0.8333, 0.8333, 0.0703], ["C", 0.6667, 1.0, 0.0703], ["C", 0.8333, 0.3333, 0.0703], ["C", 0.0, 0.6667, 0.0703], ["C", 0.0, 0.1667, 0.0703], ["Si", 0.1667, 0.5, 0.1127], ["Si", 0.3333, 0.8333, 0.1127], ["Si", 0.1667, 1.0, 0.1127], ["Si", 0.3333, 0.3333, 0.1127], ["Si", 0.5, 0.6667, 0.1127], ["Si", 0.5, 0.1667, 0.1127], ["Si", 0.6667, 0.5, 0.1127], ["Si", 0.8333, 0.8333, 0.1127], ["Si", 0.6667, 1.0, 0.1127], ["Si", 0.8333, 0.3333, 0.1127], ["Si", 0.0, 0.6667, 0.1127], ["Si", 0.0, 0.1667, 0.1127], ["C", 0.1667, 0.6667, 0.1268], ["C", 0.3333, 0.0, 0.1268], ["C", 0.1667, 0.1667, 0.1268], ["C", 0.3333, 0.5, 0.1268], ["C", 0.5, 0.8333, 0.1268], ["C", 0.5, 0.3333, 0.1268], ["C", 0.6667, 0.6667, 0.1268], ["C", 0.8333, 0.0, 0.1268], ["C", 0.6667, 0.1667, 0.1268], ["C", 0.8333, 0.5, 0.1268], ["C", 0.0, 0.8333, 0.1268], ["C", 0.0, 0.3333, 0.1268], ["Si", 0.1667, 0.6667, 0.169], ["Si", 0.3333, 0.0, 0.169], ["Si", 0.1667, 0.1667, 0.169], ["Si", 0.3333, 0.5, 0.169], ["Si", 0.5, 0.8333, 0.169], ["Si", 0.5, 0.3333, 0.169], ["Si", 0.6667, 0.6667, 0.169], ["Si", 0.8333, 0.0, 0.169], ["Si", 0.6667, 0.1667, 0.169], ["Si", 0.8333, 0.5, 0.169], ["Si", 0.0, 0.8333, 0.169], ["Si", 0.0, 0.3333, 0.169], ["C", 1.0, 0.5, 0.183], ["C", 0.1667, 0.8333, 0.183], ["C", 0.0, 0.0, 0.183], ["C", 0.1667, 0.3333, 0.183], ["C", 0.3333, 0.6667, 0.183], ["C", 0.3333, 0.1667, 0.183], ["C", 0.5, 0.5, 0.183], ["C", 0.6667, 0.8333, 0.183], ["C", 0.5, 1.0, 0.183], ["C", 0.6667, 0.3333, 0.183], ["C", 0.8333, 0.6667, 0.183], ["C", 0.8333, 0.1667, 0.183], ["Si", 1.0, 0.5, 0.2254], ["Si", 0.1667, 0.8333, 0.2254], ["Si", 0.0, 0.0, 0.2254], ["Si", 0.1667, 0.3333, 0.2254], ["Si", 0.3333, 0.6667, 0.2254], ["Si", 0.3333, 0.1667, 0.2254], ["Si", 0.5, 0.5, 0.2254], ["Si", 0.6667, 0.8333, 0.2254], ["Si", 0.5, 1.0, 0.2254], ["Si", 0.6667, 0.3333, 0.2254], ["Si", 0.8333, 0.6667, 0.2254], ["Si", 0.8333, 0.1667, 0.2254], ["C", 0.1667, 0.6667, 0.2395], ["C", 0.3333, 0.0, 0.2395], ["C", 0.1667, 0.1667, 0.2395], ["C", 0.3333, 0.5, 0.2395], ["C", 0.5, 0.8333, 0.2395], ["C", 0.5, 0.3333, 0.2395], ["C", 0.6667, 0.6667, 0.2395], ["C", 0.8333, 0.0, 0.2395], ["C", 0.6667, 0.1667, 0.2395], ["C", 0.8333, 0.5, 0.2395], ["C", 0.0, 0.8333, 0.2395], ["C", 0.0, 0.3333, 0.2395], ["H", 0.1667, 0.6667, 0.2634], ["H", 0.3333, 0.0, 0.2634], ["H", 0.1667, 0.1667, 0.2634], ["H", 0.3333, 0.5, 0.2634], ["H", 0.5, 0.8333, 0.2634], ["H", 0.5, 0.3333, 0.2634], ["H", 0.6667, 0.6667, 0.2634], ["H", 0.8333, 0.0, 0.2634], ["H", 0.6667, 0.1667, 0.2634], ["H", 0.8333, 0.5, 0.2634], ["H", 0.0, 0.8333, 0.2634], ["H", 0.0, 0.3333, 0.2634], ["O", 0.4935, 0.9175, 0.9052], ["O", 0.882, 0.7559, 0.8937], ["Hf", 0.4895, 0.061, 0.8217], ["Ho", 0.3606, 0.5498, 0.6778], ["O", 0.1222, 0.1251, 0.7795], ["Ho", 0.9998, 0.6372, 0.8652], ["O", 0.1708, 0.3449, 0.9638], ["O", 0.1871, 0.7487, 0.8997], ["O", 0.9286, 0.5989, 0.7055], ["O", 0.6117, 0.4746, 0.8995], ["O", 0.0712, 0.3772, 0.9116], ["O", 0.282, 0.95, 0.7059], ["O", 0.5487, 0.7433, 0.7012], ["O", 0.8545, 0.1634, 0.6507], ["Ho", 0.7673, 0.7631, 0.6813], ["O", 0.0028, 0.5267, 0.9645], ["O", 0.5087, 0.0122, 0.6523], ["O", 0.2154, 0.5719, 0.7102], ["O", 0.6685, 0.8443, 0.6494], ["O", 0.2101, 0.6904, 0.8374], ["Ho", 0.945, 0.0888, 0.7463], ["Hf", 0.5113, 0.3554, 0.9366], ["O", 0.3537, 0.9881, 0.8564], ["Ho", 0.1467, 0.8139, 0.8022], ["Ho", 0.9811, 0.7256, 0.9352], ["O", 0.3272, 0.3284, 0.9124], ["O", 0.4177, 0.6444, 0.8752], ["O", 0.3307, 0.6673, 0.9629], ["Hf", 0.9881, 0.9454, 0.8733], ["O", 0.684, 0.1344, 0.7999], ["Ho", 0.3066, 0.5209, 0.9289], ["O", 0.342, 0.1708, 0.9611], ["O", 0.3179, 0.6829, 0.6501], ["O", 0.1662, 0.0159, 0.9029], ["O", 0.8226, 0.6296, 0.651], ["Ho", 0.4531, 0.1469, 0.6825], ["Ho", 0.1654, 0.5064, 0.7546], ["O", 0.7642, 0.9103, 0.7775], ["O", 0.5672, 0.2556, 0.8434], ["O", 0.503, 0.2031, 0.9058], ["Ho", 0.6837, 0.0148, 0.6824], ["O", 0.895, 0.3942, 0.8527], ["Hf", 0.9056, 0.3662, 0.9352], ["Hf", 0.7395, 0.977, 0.8159], ["O", 0.0573, 0.8465, 0.7614], ["O", 0.7253, 0.6988, 0.7349], ["Ho", 0.2515, 0.0599, 0.7447], ["O", 0.9424, 0.2914, 0.7571], ["Ho", 0.3786, 0.6255, 0.8187], ["Ho", 0.3424, 0.1989, 0.8723], ["Ho", 0.9502, 0.2351, 0.8734], ["O", 0.0357, 0.8394, 0.8407], ["Ho", 0.6898, 0.9989, 0.9317], ["Ho", 0.3482, 0.9785, 0.9304], ["Hf", 0.3579, 0.8029, 0.873], ["O", 0.7931, 0.9027, 0.8526], ["Ho", 0.0766, 0.1401, 0.6738], ["O", 0.1493, 0.1698, 0.7195], ["Hf", 0.8281, 0.4449, 0.6739], ["O", 0.6691, 0.8432, 0.9629], ["O", 0.8147, 0.6549, 0.9651], ["O", 0.7309, 0.2593, 0.6993], ["O", 0.7694, 0.222, 0.9022], ["O", 0.119, 0.1643, 0.8583], ["O", 0.1531, 0.8322, 0.6479], ["O", 0.181, 0.352, 0.6512], ["O", 0.0014, 0.982, 0.9637], ["O", 0.6413, 0.9947, 0.7346], ["Hf", 0.5974, 0.7874, 0.7443], ["O", 0.6736, 0.3416, 0.9615], ["O", 0.8817, 0.5062, 0.9078], ["O", 0.7399, 0.4204, 0.7785], ["O", 0.5212, 0.8864, 0.8304], ["O", 0.8638, 0.9884, 0.7016], ["O", 0.581, 0.6294, 0.8226], ["O", 0.5167, 0.0121, 0.9629], ["O", 0.1766, 0.8443, 0.9636], ["O", 0.4799, 0.2097, 0.7316], ["O", 0.0465, 0.5915, 0.7798], ["O", 0.3632, 0.3213, 0.8264], ["Ho", 0.1775, 0.7366, 0.6855], ["Ho", 0.5993, 0.4411, 0.8128], ["O", 0.9135, 0.0544, 0.9042], ["O", 0.927, 0.1714, 0.8226], ["O", 0.1721, 0.4284, 0.8037], ["Ho", 0.8813, 0.6369, 0.7505], ["Hf", 0.1551, 0.2396, 0.8145], ["Hf", 0.702, 0.358, 0.8803], ["O", 0.3511, 0.0127, 0.7892], ["O", 0.4124, 0.6678, 0.7687], ["O", 0.8433, 0.1855, 0.9627], ["O", 0.646, 0.3267, 0.6495], ["Ho", 0.9044, 0.3656, 0.8026], ["O", 0.4838, 0.4983, 0.9622], ["O", 0.0004, 0.4982, 0.6499], ["O", 0.514, 0.5183, 0.6517], ["Ho", 0.6565, 0.664, 0.8695], ["Ho", 0.1132, 0.1561, 0.9338], ["Ho", 0.6701, 0.2102, 0.7468], ["O", 0.3062, 0.1667, 0.6519], ["O", 0.9642, 0.9477, 0.6483], ["O", 0.755, 0.5358, 0.8497]]}, "structure_after_r2scan": {"lattice_angstrom": [[9.228, 5.328, 0.0], [-9.228, 5.328, 0.0], [0.0, 0.0, 44.687]], "sites_fractional": [["Si", 0.0016, 0.4984, 0.6123], ["Si", 0.1638, 0.8318, 0.6129], ["Si", 0.9892, 0.9842, 0.6123], ["Si", 0.1698, 0.3373, 0.6144], ["Si", 0.3307, 0.6699, 0.6134], ["Si", 0.3262, 0.164, 0.6149], ["Si", 0.5036, 0.5022, 0.6149], ["Si", 0.6668, 0.8342, 0.6131], ["Si", 0.5012, 0.0004, 0.6148], ["Si", 0.6594, 0.3276, 0.6126], ["Si", 0.8322, 0.6579, 0.6138], ["Si", 0.8386, 0.166, 0.6138], ["C", 0.165, 0.6657, 0.5987], ["C", 0.3339, 0.0009, 0.6004], ["C", 0.1598, 0.1623, 0.6009], ["C", 0.3358, 0.5028, 0.6003], ["C", 0.4991, 0.8338, 0.5999], ["C", 0.4946, 0.331, 0.6], ["C", 0.6691, 0.6668, 0.6], ["C", 0.8316, 0.9982, 0.5984], ["C", 0.668, 0.1649, 0.6], ["C", 0.8307, 0.4933, 0.5993], ["C", 0.9962, 0.8249, 0.5982], ["C", 0.0028, 0.3334, 0.5994], ["Si", 0.1663, 0.6664, 0.5567], ["Si", 0.3339, 0.0006, 0.5576], ["Si", 0.1651, 0.1658, 0.5576], ["Si", 0.3339, 0.5006, 0.5575], ["Si", 0.4998, 0.8336, 0.5573], ["Si", 0.4985, 0.3327, 0.5574], ["Si", 0.6674, 0.6669, 0.5574], ["Si", 0.8329, 0.9997, 0.5567], ["Si", 0.6669, 0.166, 0.5573], ["Si", 0.8329, 0.4989, 0.5569], ["Si", 0.9987, 0.8313, 0.5566], ["Si", 0.0006, 0.3332, 0.557], ["C", 0.1667, 0.5, 0.5429], ["C", 0.3333, 0.8333, 0.5429], ["C", 0.1667, 1.0, 0.5429], ["C", 0.3333, 0.3333, 0.5429], ["C", 0.5, 0.6667, 0.5429], ["C", 0.5, 0.1667, 0.5429], ["C", 0.6667, 0.5, 0.5429], ["C", 0.8333, 0.8333, 0.5429], ["C", 0.6667, 1.0, 0.5429], ["C", 0.8333, 0.3333, 0.5429], ["C", 0.0, 0.6667, 0.5429], ["C", 0.0, 0.1667, 0.5429], ["Si", 0.1667, 0.5, 0.5006], ["Si", 0.3333, 0.8333, 0.5006], ["Si", 0.1667, 1.0, 0.5006], ["Si", 0.3333, 0.3333, 0.5006], ["Si", 0.5, 0.6667, 0.5006], ["Si", 0.5, 0.1667, 0.5006], ["Si", 0.6667, 0.5, 0.5006], ["Si", 0.8333, 0.8333, 0.5006], ["Si", 0.6667, 1.0, 0.5006], ["Si", 0.8333, 0.3333, 0.5006], ["Si", 0.0, 0.6667, 0.5006], ["Si", 0.0, 0.1667, 0.5006], ["C", 0.1667, 0.6667, 0.4864], ["C", 0.3333, 0.0, 0.4864], ["C", 0.1667, 0.1667, 0.4864], ["C", 0.3333, 0.5, 0.4864], ["C", 0.5, 0.8333, 0.4864], ["C", 0.5, 0.3333, 0.4864], ["C", 0.6667, 0.6667, 0.4864], ["C", 0.8333, 0.0, 0.4864], ["C", 0.6667, 0.1667, 0.4864], ["C", 0.8333, 0.5, 0.4864], ["C", 0.0, 0.8333, 0.4864], ["C", 0.0, 0.3333, 0.4864], ["Si", 0.1667, 0.6667, 0.4442], ["Si", 0.3333, 0.0, 0.4442], ["Si", 0.1667, 0.1667, 0.4442], ["Si", 0.3333, 0.5, 0.4442], ["Si", 0.5, 0.8333, 0.4442], ["Si", 0.5, 0.3333, 0.4442], ["Si", 0.6667, 0.6667, 0.4442], ["Si", 0.8333, 0.0, 0.4442], ["Si", 0.6667, 0.1667, 0.4442], ["Si", 0.8333, 0.5, 0.4442], ["Si", 0.0, 0.8333, 0.4442], ["Si", 0.0, 0.3333, 0.4442], ["C", 1.0, 0.5, 0.4302], ["C", 0.1667, 0.8333, 0.4302], ["C", 0.0, 0.0, 0.4302], ["C", 0.1667, 0.3333, 0.4302], ["C", 0.3333, 0.6667, 0.4302], ["C", 0.3333, 0.1667, 0.4302], ["C", 0.5, 0.5, 0.4302], ["C", 0.6667, 0.8333, 0.4302], ["C", 0.5, 1.0, 0.4302], ["C", 0.6667, 0.3333, 0.4302], ["C", 0.8333, 0.6667, 0.4302], ["C", 0.8333, 0.1667, 0.4302], ["Si", 1.0, 0.5, 0.3879], ["Si", 0.1667, 0.8333, 0.3879], ["Si", 0.0, 0.0, 0.3879], ["Si", 0.1667, 0.3333, 0.3879], ["Si", 0.3333, 0.6667, 0.3879], ["Si", 0.3333, 0.1667, 0.3879], ["Si", 0.5, 0.5, 0.3879], ["Si", 0.6667, 0.8333, 0.3879], ["Si", 0.5, 1.0, 0.3879], ["Si", 0.6667, 0.3333, 0.3879], ["Si", 0.8333, 0.6667, 0.3879], ["Si", 0.8333, 0.1667, 0.3879], ["C", 0.1667, 0.6667, 0.3738], ["C", 0.3333, 0.0, 0.3738], ["C", 0.1667, 0.1667, 0.3738], ["C", 0.3333, 0.5, 0.3738], ["C", 0.5, 0.8333, 0.3738], ["C", 0.5, 0.3333, 0.3738], ["C", 0.6667, 0.6667, 0.3738], ["C", 0.8333, 0.0, 0.3738], ["C", 0.6667, 0.1667, 0.3738], ["C", 0.8333, 0.5, 0.3738], ["C", 0.0, 0.8333, 0.3738], ["C", 0.0, 0.3333, 0.3738], ["H", 0.1667, 0.6667, 0.3498], ["H", 0.3333, 0.0, 0.3498], ["H", 0.1667, 0.1667, 0.3498], ["H", 0.3333, 0.5, 0.3498], ["H", 0.5, 0.8333, 0.3498], ["H", 0.5, 0.3333, 0.3498], ["H", 0.6667, 0.6667, 0.3498], ["H", 0.8333, 0.0, 0.3498], ["H", 0.6667, 0.1667, 0.3498], ["H", 0.8333, 0.5, 0.3498], ["H", 0.0, 0.8333, 0.3498], ["H", 0.0, 0.3333, 0.3498], ["Si", 0.0013, 0.5068, 0.0017], ["Si", 0.1687, 0.8357, 0.0], ["Si", 0.9989, 0.9968, 0.9995], ["Si", 0.1653, 0.3367, 0.9992], ["Si", 0.3342, 0.6685, 0.9982], ["Si", 0.335, 0.1666, 0.999], ["Si", 0.498, 0.5017, 0.9993], ["Si", 0.6666, 0.8334, 0.9987], ["Si", 0.5054, 0.0017, 0.9996], ["Si", 0.6698, 0.3354, 0.0001], ["Si", 0.8291, 0.6657, 0.0005], ["Si", 0.8361, 0.1699, 0.0008], ["C", 0.1697, 0.6702, 0.014], ["C", 0.3365, 0.0022, 0.0132], ["C", 0.1679, 0.1686, 0.0125], ["C", 0.3323, 0.501, 0.0132], ["C", 0.5004, 0.8336, 0.0134], ["C", 0.5005, 0.3346, 0.013], ["C", 0.6637, 0.6667, 0.0138], ["C", 0.8341, 0.0013, 0.0135], ["C", 0.6691, 0.1688, 0.0141], ["C", 0.8331, 0.5011, 0.0148], ["C", 0.0, 0.8323, 0.0141], ["C", 0.0012, 0.3373, 0.014], ["Si", 0.1676, 0.6676, 0.0562], ["Si", 0.3339, 0.0003, 0.056], ["Si", 0.1672, 0.1672, 0.0557], ["Si", 0.3332, 0.5002, 0.0559], ["Si", 0.4998, 0.833, 0.0558], ["Si", 0.4998, 0.3335, 0.0559], ["Si", 0.6656, 0.6666, 0.0561], ["Si", 0.8331, 0.9998, 0.056], ["Si", 0.667, 0.1668, 0.0563], ["Si", 0.8331, 0.5, 0.0566], ["Si", 0.9999, 0.8329, 0.0562], ["Si", 0.0003, 0.334, 0.0565], ["C", 0.1667, 0.5, 0.0703], ["C", 0.3333, 0.8333, 0.0703], ["C", 0.1667, 1.0, 0.0703], ["C", 0.3333, 0.3333, 0.0703], ["C", 0.5, 0.6667, 0.0703], ["C", 0.5, 0.1667, 0.0703], ["C", 0.6667, 0.5, 0.0703], ["C", 0.8333, 0.8333, 0.0703], ["C", 0.6667, 1.0, 0.0703], ["C", 0.8333, 0.3333, 0.0703], ["C", 0.0, 0.6667, 0.0703], ["C", 0.0, 0.1667, 0.0703], ["Si", 0.1667, 0.5, 0.1127], ["Si", 0.3333, 0.8333, 0.1127], ["Si", 0.1667, 1.0, 0.1127], ["Si", 0.3333, 0.3333, 0.1127], ["Si", 0.5, 0.6667, 0.1127], ["Si", 0.5, 0.1667, 0.1127], ["Si", 0.6667, 0.5, 0.1127], ["Si", 0.8333, 0.8333, 0.1127], ["Si", 0.6667, 1.0, 0.1127], ["Si", 0.8333, 0.3333, 0.1127], ["Si", 0.0, 0.6667, 0.1127], ["Si", 0.0, 0.1667, 0.1127], ["C", 0.1667, 0.6667, 0.1268], ["C", 0.3333, 0.0, 0.1268], ["C", 0.1667, 0.1667, 0.1268], ["C", 0.3333, 0.5, 0.1268], ["C", 0.5, 0.8333, 0.1268], ["C", 0.5, 0.3333, 0.1268], ["C", 0.6667, 0.6667, 0.1268], ["C", 0.8333, 0.0, 0.1268], ["C", 0.6667, 0.1667, 0.1268], ["C", 0.8333, 0.5, 0.1268], ["C", 0.0, 0.8333, 0.1268], ["C", 0.0, 0.3333, 0.1268], ["Si", 0.1667, 0.6667, 0.169], ["Si", 0.3333, 0.0, 0.169], ["Si", 0.1667, 0.1667, 0.169], ["Si", 0.3333, 0.5, 0.169], ["Si", 0.5, 0.8333, 0.169], ["Si", 0.5, 0.3333, 0.169], ["Si", 0.6667, 0.6667, 0.169], ["Si", 0.8333, 0.0, 0.169], ["Si", 0.6667, 0.1667, 0.169], ["Si", 0.8333, 0.5, 0.169], ["Si", 0.0, 0.8333, 0.169], ["Si", 0.0, 0.3333, 0.169], ["C", 1.0, 0.5, 0.183], ["C", 0.1667, 0.8333, 0.183], ["C", 0.0, 0.0, 0.183], ["C", 0.1667, 0.3333, 0.183], ["C", 0.3333, 0.6667, 0.183], ["C", 0.3333, 0.1667, 0.183], ["C", 0.5, 0.5, 0.183], ["C", 0.6667, 0.8333, 0.183], ["C", 0.5, 1.0, 0.183], ["C", 0.6667, 0.3333, 0.183], ["C", 0.8333, 0.6667, 0.183], ["C", 0.8333, 0.1667, 0.183], ["Si", 1.0, 0.5, 0.2254], ["Si", 0.1667, 0.8333, 0.2254], ["Si", 0.0, 0.0, 0.2254], ["Si", 0.1667, 0.3333, 0.2254], ["Si", 0.3333, 0.6667, 0.2254], ["Si", 0.3333, 0.1667, 0.2254], ["Si", 0.5, 0.5, 0.2254], ["Si", 0.6667, 0.8333, 0.2254], ["Si", 0.5, 1.0, 0.2254], ["Si", 0.6667, 0.3333, 0.2254], ["Si", 0.8333, 0.6667, 0.2254], ["Si", 0.8333, 0.1667, 0.2254], ["C", 0.1667, 0.6667, 0.2395], ["C", 0.3333, 0.0, 0.2395], ["C", 0.1667, 0.1667, 0.2395], ["C", 0.3333, 0.5, 0.2395], ["C", 0.5, 0.8333, 0.2395], ["C", 0.5, 0.3333, 0.2395], ["C", 0.6667, 0.6667, 0.2395], ["C", 0.8333, 0.0, 0.2395], ["C", 0.6667, 0.1667, 0.2395], ["C", 0.8333, 0.5, 0.2395], ["C", 0.0, 0.8333, 0.2395], ["C", 0.0, 0.3333, 0.2395], ["H", 0.1667, 0.6667, 0.2634], ["H", 0.3333, 0.0, 0.2634], ["H", 0.1667, 0.1667, 0.2634], ["H", 0.3333, 0.5, 0.2634], ["H", 0.5, 0.8333, 0.2634], ["H", 0.5, 0.3333, 0.2634], ["H", 0.6667, 0.6667, 0.2634], ["H", 0.8333, 0.0, 0.2634], ["H", 0.6667, 0.1667, 0.2634], ["H", 0.8333, 0.5, 0.2634], ["H", 0.0, 0.8333, 0.2634], ["H", 0.0, 0.3333, 0.2634], ["O", 0.5082, 0.9234, 0.9051], ["O", 0.9055, 0.7462, 0.8936], ["Hf", 0.5067, 0.0521, 0.8215], ["Ho", 0.3659, 0.5473, 0.6775], ["O", 0.1338, 0.1073, 0.7786], ["Ho", 0.0205, 0.6265, 0.8658], ["O", 0.1517, 0.3401, 0.9616], ["O", 0.207, 0.7427, 0.8995], ["O", 0.9387, 0.5955, 0.7055], ["O", 0.6383, 0.4699, 0.9014], ["O", 0.1116, 0.382, 0.9069], ["O", 0.2911, 0.9379, 0.7053], ["O", 0.5578, 0.7328, 0.7013], ["O", 0.8556, 0.1662, 0.6503], ["Ho", 0.7766, 0.7674, 0.6807], ["O", 0.0012, 0.5188, 0.9644], ["O", 0.5145, 0.0114, 0.6522], ["O", 0.2229, 0.5656, 0.7106], ["O", 0.6723, 0.8452, 0.6497], ["O", 0.2337, 0.6799, 0.8375], ["Ho", 0.9626, 0.0824, 0.746], ["Hf", 0.5212, 0.3471, 0.9371], ["O", 0.3679, 0.9774, 0.8552], ["Ho", 0.166, 0.8019, 0.8026], ["Ho", 0.9825, 0.6974, 0.9361], ["O", 0.345, 0.3234, 0.9108], ["O", 0.4474, 0.6472, 0.8804], ["O", 0.331, 0.6604, 0.9617], ["Hf", 0.0082, 0.9358, 0.8732], ["O", 0.7033, 0.1307, 0.7993], ["Ho", 0.3361, 0.5242, 0.9278], ["O", 0.3413, 0.1656, 0.9608], ["O", 0.3203, 0.6782, 0.6503], ["O", 0.1893, 0.0128, 0.902], ["O", 0.8247, 0.6292, 0.6511], ["Ho", 0.4537, 0.1371, 0.6821], ["Ho", 0.1816, 0.4992, 0.7551], ["O", 0.78, 0.9075, 0.7771], ["O", 0.5946, 0.2433, 0.8455], ["O", 0.5195, 0.1952, 0.9068], ["Ho", 0.6948, 0.0197, 0.6816], ["O", 0.9186, 0.3874, 0.8517], ["Hf", 0.9569, 0.3606, 0.9354], ["Hf", 0.7633, 0.9761, 0.8158], ["O", 0.0751, 0.8304, 0.7616], ["O", 0.7494, 0.7062, 0.7338], ["Ho", 0.2622, 0.0423, 0.7447], ["O", 0.9684, 0.2857, 0.7572], ["Ho", 0.4012, 0.6263, 0.8171], ["Ho", 0.3618, 0.1855, 0.8723], ["Ho", 0.9785, 0.2316, 0.8723], ["O", 0.0547, 0.8253, 0.8406], ["Ho", 0.6959, 0.0011, 0.9332], ["Ho", 0.352, 0.9658, 0.9305], ["Hf", 0.3782, 0.7963, 0.8737], ["O", 0.8138, 0.8887, 0.8508], ["Ho", 0.0889, 0.138, 0.6736], ["O", 0.1614, 0.1504, 0.7189], ["Hf", 0.8304, 0.4429, 0.6738], ["O", 0.6681, 0.8377, 0.9625], ["O", 0.8188, 0.6557, 0.9646], ["O", 0.7379, 0.257, 0.6996], ["O", 0.8037, 0.2197, 0.9032], ["O", 0.1403, 0.1532, 0.8564], ["O", 0.1561, 0.8293, 0.6485], ["O", 0.1839, 0.349, 0.6515], ["O", 0.0022, 0.9908, 0.9635], ["O", 0.6507, 0.9911, 0.7338], ["Hf", 0.6128, 0.787, 0.7434], ["O", 0.6691, 0.3373, 0.9633], ["O", 0.9115, 0.4944, 0.9082], ["O", 0.7553, 0.4119, 0.7784], ["O", 0.5443, 0.8819, 0.8302], ["O", 0.8746, 0.9927, 0.7011], ["O", 0.5827, 0.5995, 0.826], ["O", 0.5203, 0.0084, 0.9629], ["O", 0.1748, 0.8393, 0.963], ["O", 0.4863, 0.198, 0.7312], ["O", 0.0628, 0.5787, 0.7804], ["O", 0.384, 0.2787, 0.8235], ["Ho", 0.1792, 0.7255, 0.685], ["Ho", 0.6202, 0.4251, 0.8152], ["O", 0.9406, 0.0516, 0.9024], ["O", 0.9507, 0.1679, 0.8215], ["O", 0.2114, 0.4212, 0.8024], ["Ho", 0.8933, 0.6299, 0.7504], ["Hf", 0.1813, 0.2272, 0.8131], ["Hf", 0.7247, 0.3485, 0.8829], ["O", 0.3695, 0.9958, 0.7884], ["O", 0.4319, 0.6669, 0.7687], ["O", 0.8443, 0.1835, 0.9632], ["O", 0.648, 0.3237, 0.6498], ["Ho", 0.9184, 0.354, 0.8019], ["O", 0.4827, 0.4894, 0.9617], ["O", 0.0017, 0.4972, 0.6499], ["O", 0.5152, 0.5152, 0.6513], ["Ho", 0.6769, 0.6546, 0.8712], ["Ho", 0.1349, 0.1502, 0.9332], ["Ho", 0.6758, 0.2022, 0.7463], ["O", 0.3098, 0.1624, 0.6521], ["O", 0.9671, 0.9492, 0.6484], ["O", 0.7743, 0.5256, 0.8514]]}, "definitions": "The barrier for holes is the channel's valence edge less the insulator's, and that for electrons is the insulator's conduction edge less the channel's. By our own rule, the glass's valence edge passes over one filled level for every 20 anions, which in oxides usually puts it 0.2 to 0.7 eV under the highest, and with nitrogen can put it further. Its conduction edge passes over up to as many empty levels that are spread over fewer than ten atoms.", "run_times": ["r²SCAN and HSE06 on the channel's crystal in our DFT code (8 atoms): 8 s on 16 vCPUs (Intel Xeon).", "melt, quench and vibrations of the glass with PET-MAD, 6 runs (98 atoms): 1,692 to 2,451 s each on 4 vCPUs (AMD EPYC).", "r²SCAN relaxation of the glass in our DFT code, 6 runs (98 atoms): 206 to 515 s each on 16 vCPUs (Intel Xeon).", "levels of the glass in our DFT code, once with HSE06 and twice with dielectric-dependent PBE0, 6 runs (98 atoms): 301 to 1,038 s each on 16 vCPUs (AMD EPYC, Intel Xeon).", "melt and quench of the insulator on the channel with PET-MAD, 10 runs (270 atoms): 1,234 to 2,832 s each on 16 vCPUs (AMD EPYC).", "r²SCAN relaxation of the stack in our DFT code, 10 runs (366 atoms): 221 to 665 s each on 16 vCPUs (AMD EPYC, Intel Xeon)."]}